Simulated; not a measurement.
{"material": "amorphous Hf₆₅Al₂₂Si₁₃ oxide", "family": "amorphous high-κ oxides", "design": {"base": "Hf", "second": "Si", "second_percent": 13, "third": "Al", "third_percent": 22, "fourth": null, "fourth_percent": 0, "nitrogen": 0}, "nominal_atomic_percent": {"Al": 7.61, "Hf": 22.49, "O": 65.4, "Si": 4.5}, "method": "One cell of this glass, which learned potentials quenched from the melt and DFT then relaxed. One cell's values scatter about the glass's. Springs kept the hot anions from pairing. So fast a quench leaves more disorder than a real glass has, and the composition may really crystallise or unmix. VASP then calculated the cells in r²SCAN+rVV10 at one k-point, without spin. A cell counts as relaxed if no force is over 0.15 eV/Å. A learned potential proposes how the ions follow a strain or a field, and directions in which it slides are pinned. That can leave one cell's modulus a fifth too high. The moduli are Voigt's averages, an upper bound. Neighbours are counted within 1.32 times the cation's usual distance to its three nearest anions, and their means are over the cations. The mean bond length averages each kind of bond's median. The formation energy is from the elements' crystals and molecules, whose runs had their own cutoff and k-meshes, with no correction. The electrons' responses are plain r²SCAN's. The spectrum is of independent electrons on a finer mesh, with the empty bands raised by HSE06's shift. Tauc's line is fitted where α is 30,000 to 200,000 per cm, and no gap is given where it ends well below the cells' lowest transitions. The index is at 633 nm, from ε∞ in a finite field, with that spectrum's dispersion.", "check_against_measurements": {"summary": "Against measurements on dense films and bulk glasses of oxides and oxynitrides, this method's mean error, and its root-mean-square error in a change, were: density 1% low and 5% (45 cases); Young's modulus 18% low and 21% (29 cases); index 1% high and 3% (34 cases); dielectric constant κ 3% low and 37% (76 cases); Tauc gap 13% low and 23% (31 cases, and 1 with no value). Over amorphous materials of all sorts, they were 1% high and 2% for 50 bond lengths, and 1% high and 13% for 53 coordination numbers. No formation energy or thermal conductivity was compared.", "properties": {"density": {"bar": "met", "least_change_taken_as_resolved": "12%"}, "Young's modulus": {"bar": "missed, with an error in a change of 21% (23% among films), against a bar of 11% and 64% for predicting no change", "least_change_taken_as_resolved": "26%"}, "refractive index": {"bar": "missed, with an error in a change of 4.1% among films, against a bar of 3.5% and 19% for predicting no change", "least_change_taken_as_resolved": "7%"}, "dielectric constant κ": {"bar": "missed, with an error in a change of 37% (45% among films), against a bar of 15% and 90% for predicting no change", "least_change_taken_as_resolved": "57%"}, "Tauc gap": {"bar": "missed, with an error in a change of 23%, against a bar of 9% and 39% for predicting no change", "least_change_taken_as_resolved": "26%"}, "mean bond length": {"bar": "missed, with an error in a change of 2.7% among films, against a bar of 2% and 22% for predicting no change", "least_change_taken_as_resolved": "4%"}, "mean coordination number": {"bar": "missed, with an error in a change of 13% (15% among films), against a bar of 10% and 69% for predicting no change", "least_change_taken_as_resolved": "17%"}}}, "atoms_in_the_cell": {"Al": 8, "Hf": 23, "O": 66, "Si": 4}, "density_g_per_cm3": 7.33, "youngs_modulus_gpa": 130.799, "mean_coordination": 5.629, "mean_bond_length_angstrom": 1.998, "formation_energy_ev_per_atom": -3.514, "static_dielectric_constant": 14.564, "refractive_index": 1.931, "tauc_gap_ev": 5.752, "bulk_modulus_gpa": 100.296, "shear_modulus_gpa": 50.988, "electronic_dielectric_constant": 3.638, "hse06_gap_between_levels_at_gamma_ev": 5.612, "failures": [], "structure_from_the_learned_potential": {"cubic_cell_side_angstrom": 10.771, "positions_angstrom": {"Al": [[9.142, 8.178, 8.183], [2.575, 5.727, 7.828], [6.433, 3.98, 9.01], [9.527, 3.145, 9.778], [8.941, 2.456, 6.704], [0.029, 4.671, 1.647], [9.867, 6.871, 5.303], [8.346, 0.432, 9.352]], "Hf": [[0.241, 1.309, 3.948], [4.994, 1.488, 10.318], [8.261, 5.888, 10.468], [6.235, 10.574, 7.162], [1.216, 8.793, 7.585], [3.852, 7.935, 5.834], [2.334, 3.637, 10.231], [6.616, 9.819, 3.962], [6.897, 5.212, 5.798], [8.996, 8.197, 1.978], [3.903, 2.915, 7.193], [5.864, 2.759, 4.082], [5.378, 4.724, 0.942], [6.355, 9.464, 0.403], [8.252, 1.031, 1.583], [3.356, 0.374, 5.168], [9.3, 10.394, 6.223], [5.783, 7.012, 8.466], [0.953, 8.982, 3.414], [2.934, 6.443, 2.37], [0.923, 1.784, 7.882], [2.95, 3.194, 2.637], [0.939, 7.388, 10.658]], "O": [[0.545, 3.037, 9.5], [4.126, 6.594, 7.393], [1.293, 3.459, 1.445], [2.759, 1.952, 8.863], [1.936, 7.141, 6.781], [6.083, 3.163, 10.678], [9.649, 1.464, 5.385], [7.504, 7.487, 3.311], [10.081, 8.265, 6.59], [2.27, 4.392, 6.555], [0.218, 8.952, 1.605], [7.732, 1.042, 6.83], [4.766, 9.676, 4.905], [2.61, 9.539, 6.265], [4.708, 0.956, 6.635], [3.902, 1.909, 3.952], [6.552, 0.929, 4.145], [5.565, 8.843, 2.41], [7.888, 7.147, 8.772], [8.166, 9.976, 2.603], [5.471, 2.557, 8.469], [1.911, 0.112, 3.635], [2.367, 8.812, 9.301], [1.072, 6.152, 1.612], [4.991, 8.118, 10.048], [5.483, 8.651, 7.265], [10.508, 10.097, 4.577], [7.927, 3.625, 6.007], [8.302, 10.14, 0.084], [6.206, 5.176, 7.661], [3.515, 4.375, 8.701], [6.128, 5.619, 10.028], [6.2, 0.666, 1.065], [10.098, 1.3, 2.292], [4.997, 3.5, 2.461], [9.586, 4.648, 2.918], [0.17, 5.508, 5.331], [2.914, 4.919, 3.54], [8.291, 6.512, 5.904], [10.143, 7.664, 3.722], [10.65, 8.164, 9.077], [1.632, 5.933, 9.439], [1.143, 3.135, 4.305], [2.584, 7.831, 3.88], [7.441, 5.098, 1.415], [4.177, 10.306, 10.746], [0.35, 10.666, 7.422], [8.635, 1.812, 10.564], [5.309, 7.044, 4.607], [7.396, 7.748, 0.694], [6.917, 4.69, 3.82], [6.414, 0.089, 9.222], [9.755, 7.018, 0.45], [2.279, 1.695, 6.329], [8.583, 9.838, 8.153], [2.799, 8.021, 0.822], [5.05, 6.4, 2.115], [9.773, 4.483, 0.221], [9.489, 1.78, 8.342], [3.492, 2.366, 0.61], [5.124, 3.675, 5.7], [8.206, 4.192, 9.133], [7.543, 9.52, 5.679], [7.684, 2.722, 2.611], [10.744, 3.256, 6.722], [3.39, 4.988, 0.798]], "Si": [[3.559, 8.866, 10.406], [8.05, 4.302, 2.707], [5.917, 7.332, 3.095], [0.903, 4.137, 5.644]]}}, "structure_relaxed_by_dft": {"cubic_cell_side_angstrom": 10.753, "positions_angstrom": {"Al": [[9.128, 8.153, 8.157], [2.586, 5.714, 7.83], [6.416, 3.967, 8.987], [9.506, 3.138, 9.754], [8.896, 2.481, 6.674], [0.027, 4.655, 1.648], [9.844, 6.883, 5.286], [8.336, 0.423, 9.342]], "Hf": [[0.254, 1.312, 3.952], [5.005, 1.482, 10.299], [8.245, 5.876, 10.444], [6.216, 10.565, 7.144], [1.213, 8.778, 7.58], [3.846, 7.922, 5.828], [2.317, 3.639, 10.201], [6.615, 9.784, 3.971], [6.843, 5.228, 5.767], [8.994, 8.197, 1.959], [3.887, 2.916, 7.173], [5.881, 2.756, 4.093], [5.369, 4.706, 0.93], [6.338, 9.441, 0.42], [8.234, 1.035, 1.592], [3.346, 0.374, 5.15], [9.301, 10.393, 6.226], [5.778, 6.995, 8.453], [0.968, 8.981, 3.4], [2.925, 6.412, 2.389], [0.894, 1.802, 7.842], [2.984, 3.18, 2.599], [0.935, 7.374, 10.655]], "O": [[0.53, 3.035, 9.475], [4.143, 6.563, 7.355], [1.291, 3.445, 1.441], [2.732, 1.977, 8.821], [1.949, 7.125, 6.8], [6.097, 3.151, 10.651], [9.662, 1.472, 5.405], [7.509, 7.473, 3.296], [10.074, 8.26, 6.573], [2.246, 4.37, 6.578], [0.234, 8.939, 1.581], [7.711, 1.047, 6.821], [4.77, 9.667, 4.913], [2.585, 9.519, 6.232], [4.678, 0.961, 6.625], [3.921, 1.907, 3.946], [6.569, 0.918, 4.147], [5.558, 8.817, 2.409], [7.869, 7.139, 8.754], [8.141, 9.961, 2.586], [5.462, 2.545, 8.444], [1.918, 0.116, 3.607], [2.36, 8.789, 9.3], [1.068, 6.132, 1.621], [4.98, 8.096, 10.039], [5.466, 8.643, 7.263], [10.51, 10.091, 4.58], [7.841, 3.58, 5.895], [8.291, 10.116, 0.093], [6.214, 5.165, 7.645], [3.548, 4.38, 8.702], [6.112, 5.607, 10.005], [6.187, 0.668, 1.075], [10.075, 1.306, 2.304], [5.024, 3.469, 2.443], [9.566, 4.668, 2.92], [0.193, 5.547, 5.318], [2.943, 4.886, 3.554], [8.28, 6.49, 5.902], [10.129, 7.683, 3.711], [10.632, 8.104, 9.056], [1.648, 5.888, 9.455], [1.108, 3.151, 4.31], [2.587, 7.819, 3.887], [7.422, 5.087, 1.399], [4.172, 10.286, 10.743], [0.353, 10.647, 7.44], [8.629, 1.8, 10.549], [5.328, 7.029, 4.613], [7.375, 7.725, 0.691], [6.876, 4.728, 3.788], [6.404, 0.084, 9.209], [9.74, 6.996, 0.457], [2.241, 1.691, 6.287], [8.578, 9.817, 8.151], [2.802, 7.991, 0.841], [5.034, 6.371, 2.118], [9.753, 4.474, 0.218], [9.458, 1.787, 8.312], [3.5, 2.364, 0.587], [5.09, 3.692, 5.687], [8.19, 4.181, 9.1], [7.54, 9.504, 5.689], [7.676, 2.728, 2.63], [10.678, 3.305, 6.717], [3.372, 4.944, 0.841]], "Si": [[3.55, 8.844, 10.407], [8.029, 4.314, 2.706], [5.921, 7.302, 3.081], [0.882, 4.152, 5.638]]}}, "run_times": ["melt and quench on the learned potential PET-MAD-S 1.6 (with VASP's single points, to correct its pressure), 6 runs (96 to 101 atoms): 6,664 to 7,515 s each on 4 vCPUs (AMD EPYC).", "r²SCAN+rVV10 relaxation in VASP, 6 runs (96 to 101 atoms): 262 to 492 s each on 16 vCPUs (AMD EPYC, Intel Xeon).", "r²SCAN response to a field in VASP, 4 runs (96 to 101 atoms): 892 to 3,286 s each on 16 vCPUs (AMD EPYC, Intel Xeon).", "r²SCAN+rVV10 force constants in VASP, 4 runs (96 to 101 atoms): 435 to 1,059 s each on 16 vCPUs (AMD EPYC, Intel Xeon).", "r²SCAN+rVV10 elastic constants in VASP, 6 runs (96 to 101 atoms): 597 to 1,637 s each on 16 vCPUs (AMD EPYC, Intel Xeon).", "HSE06 levels in VASP, 4 runs (96 to 101 atoms): 160 to 528 s each on 16 vCPUs (AMD EPYC, Intel Xeon).", "r²SCAN optical spectrum in VASP, 4 runs (96 to 101 atoms): 450 to 981 s each on 16 vCPUs (AMD EPYC, Intel Xeon)."]}